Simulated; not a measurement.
{"formula": "Ba5OS4", "space_group": "I4", "property": "relaxed structure and formation energy", "method": {"name": "r²SCAN+rVV10", "program": "dft", "known_error": "On compounds with a large volume per atom in our tests, it missed measured formation enthalpies by 0.06 eV per atom and volumes by 1.7% on average. Its competing phases and elements may have used any of our builds. Put on one zero, their energies agreed within 0.13 meV per atom in nine of ten, but about one magnetic run in fifty ended in another state."}, "notes": ["A learned potential took the relaxation's first steps, and DFT finished it. No distortion of lower symmetry was looked for, except any that an order of spins or orbitals brings, so the crystal may be unstable against one.", "The hull is built from a list of measured and predicted phases of these elements, in the same method. Most of those were relaxed by a learned potential and then loosely by DFT, which in a few left the potential's cell as it was.", "A label such as Ba1 counts that element's sites, in the structure's order.", "The formation energy is relative to bcc Ba, O₂ molecules and orthorhombic S₈.", "Our list of phases has no other structure of this formula, so none was compared.", "The gap in r²SCAN+rVV10 is typically 20 to 30% too narrow, by our tests."], "values": {"formation_energy_eV_per_atom": -2.463, "energy_above_hull_meV_per_atom": 62, "cohesive_energy_eV_per_atom": 5.09, "band_gap_eV": 2.59, "gap_is_direct": false, "least_direct_gap_eV": 2.65, "density_g_per_cm3": 4.53, "volume_Å3_per_atom": 30.46, "magnetic_order": "none", "dimensions_of_bonding": 3, "is_polar": true, "nearest_neighbours_Å": {"Ba–O": 2.55, "Ba–S": 3.1}, "neighbours": {"Ba1": "1 O at 2.55 Å and 4 S at 3.10 Å [BaOS₄ square pyramid]", "Ba2": "1 O at 2.89 Å and 5 S at 3.10 to 3.28 Å [BaOS₅ octahedron, angles 85 to 101°]", "O": "5 Ba (1 at 2.55 and 4 at 2.89 Å)", "S": "6 Ba at 3.10 to 3.28 Å"}, "lowest_mixture_of_other_formulas": [{"formula": "BaS", "space_group": "Fm-3m", "share_of_atoms": 0.8, "formation_energy_eV_per_atom": -2.448, "structure_is_from": "the Materials Project"}, {"formula": "BaO", "space_group": "Fm-3m", "share_of_atoms": 0.2, "formation_energy_eV_per_atom": -2.831, "structure_is_from": "the Materials Project"}], "energy_above_that_mixture_meV_per_atom": 62}, "structure": {"cell": {"a": 9.801, "c": 6.342}, "sites": [["Ba", "2a", 0, 0, 0], ["Ba", "8c", 0.0901, 0.2789, 0.4544], ["O", "2a", 0, 0, 0.4013], ["S", "8c", 0.0945, 0.3002, 0.9507]], "relaxed_in": "r²SCAN+rVV10", "before_relaxation": {"source": "a calculated one from the Alexandria database", "space_group": "I4", "cell": {"a": 9.92, "c": 6.421}, "sites": [["Ba", "2a", 0, 0, 0], ["Ba", "8c", 0.0905, 0.2805, 0.4533], ["O", "2a", 0, 0, 0.3989], ["S", "8c", 0.0958, 0.2999, 0.9496]]}}, "notes_on_the_results": {"notes": ["Through its 1 O and 4 S, Ba1 shares edges with 8 Ba, and corners with 8 Ba (Ba–S–Ba 92 to 171°). Through its 1 O and 5 S, Ba2 shares edges with 11 Ba, and corners with 7 Ba (Ba–S/O–Ba 92 to 175°).", "The relaxed crystal is itself among the listed phases, one from Alexandria.", "No moments survive from a start with parallel spins.", "The band gap is indirect, from Γ to the zone-boundary point k = (1, 0, 0). The least direct gap lies at the zone-boundary point k = (1, 0, 0). Here k is in the reciprocal axes of the conventional cell."]}, "run_times": {"relaxation_and_ground_state": ["The learned potential PET-MAD, first guess at the structure, which DFT may not use (10 atoms): 12 s on 4 vCPUs (AMD EPYC).", "r²SCAN+rVV10 single point, 2 runs (10 atoms): 16 s (32 k-points, spin-polarised) and 20 s (160 k-points) on 4 vCPUs (AMD EPYC).", "r²SCAN+rVV10 relaxation (10 atoms, 32 k-points, 5 steps): 16 s on 4 vCPUs (AMD EPYC).", "r²SCAN+rVV10 single point with band energies, 3 runs (10 atoms, 32 k-points): from 12 s (bands at 10 k-points) to 25 s (bands at 45 k-points) on 4 vCPUs (AMD EPYC), summing to 51 s.", "Together these used 7.7 vCPU-minutes."]}}